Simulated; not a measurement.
{"formula": "Ba2Pd3In4Sn", "space_group": "P-4m2", "property": "relaxed structure and formation energy", "method": {"name": "r²SCAN", "program": "dft", "known_error": "On alloys and other crystals with few anions or none in our tests, it missed measured formation enthalpies by 0.05 eV per atom and volumes by 1.5% on average. Its competing phases and elements may have used any of our builds. Put on one zero, their energies agreed within 0.13 meV per atom in nine of ten, but about one magnetic run in fifty ended in another state."}, "notes": ["A learned potential took the relaxation's first steps, and DFT finished it. No distortion of lower symmetry was looked for, except any that an order of spins or orbitals brings, so the crystal may be unstable against one.", "The values with spin–orbit coupling rest on a further run, with no atom moved. All the others leave it out.", "The hull is built from a list of measured and predicted phases of these elements, in the same method. Most of those were relaxed by a learned potential and then loosely by DFT, which in a few left the potential's cell as it was.", "In our tests the cohesive energies of 22 transition metals missed by 0.4 eV per atom on average, and a compound carries its elements' errors in proportion.", "The states at the Fermi level are averaged over about 0.1 eV.", "A label such as Pd1 counts that element's sites, in the structure's order.", "Our list of phases has no other structure of this formula, so none was compared.", "r²SCAN puts grey tin, the reference for Sn, about 0.1 eV per atom too far below white tin, the metal (against the real difference in Mehl et al., arXiv:2010.07168). So a metal's formation energy can be about 0.1 eV too high for each Sn atom, as our fit to measured intermetallics also finds, with a wide scatter. That changes its energy above the hull only where elemental Sn is a competing phase."], "values": {"formation_energy_eV_per_atom": -0.624, "energy_above_hull_meV_per_atom": 61, "cohesive_energy_eV_per_atom": 3.55, "band_gap_eV": 0.0, "states_at_fermi_level_per_eV_per_atom": 0.59, "unenhanced_sommerfeld_coefficient_mJ_per_K2_per_mol_of_atoms": 1.39, "density_g_per_cm3": 7.54, "volume_Å3_per_atom": 25.81, "magnetic_order": "none", "formation_energy_with_spin_orbit_eV_per_atom": -0.624, "band_gap_with_spin_orbit_eV": 0.0, "states_at_fermi_level_with_spin_orbit_per_eV_per_atom": 0.59, "dimensions_of_bonding": 3, "is_polar": false, "nearest_neighbours_Å": {"Pd–In": 2.71, "In–Sn": 2.88, "Ba–In": 3.59}, "neighbours": {"Ba": "8 In (4 at 3.59 and 4 at 3.70 Å), 6 Pd (4 at 3.66 and 2 at 3.73 Å) and 2 Sn at 3.73 Å", "Pd1": "4 In at 2.88 Å, 4 Sn at 3.36 Å and 4 Ba at 3.73 Å [distorted cuboctahedron]", "Pd2": "5 In (1 at 2.71 and 4 at 2.75 Å) and 4 Ba at 3.66 Å", "In1 and In2": "4 Pd at 2.75 Å, 4 In at 3.36 Å and 4 Ba at 3.70 Å [distorted cuboctahedron]", "In3": "3 Pd (1 at 2.71 and 2 at 2.88 Å), 2 Sn at 2.88 Å and 4 Ba at 3.59 Å", "Sn": "4 In at 2.88 Å, 4 Pd at 3.36 Å and 4 Ba at 3.73 Å [distorted cuboctahedron]"}, "lowest_mixture_of_other_formulas": [{"formula": "BaPdIn2Sn", "space_group": "I4mm", "share_of_atoms": 0.5, "formation_energy_eV_per_atom": -0.671, "structure_is_from": "OQMD"}, {"formula": "BaPd3In2", "space_group": "P6mm", "share_of_atoms": 0.3, "formation_energy_eV_per_atom": -0.707, "structure_is_from": "our own calculations"}, {"formula": "BaPdIn2", "space_group": "Cmcm", "share_of_atoms": 0.2, "formation_energy_eV_per_atom": -0.685, "structure_is_from": "the Materials Project"}], "energy_above_that_mixture_meV_per_atom": 61}, "structure": {"cell": {"a": 4.754, "c": 11.419}, "sites": [["Ba", "2g", 0, 0.5, 0.2522], ["Pd", "1a", 0, 0, 0], ["Pd", "2g", 0, 0.5, 0.6205], ["In", "1c", 0.5, 0.5, 0.5], ["In", "1d", 0, 0, 0.5], ["In", "2g", 0, 0.5, 0.8577], ["Sn", "1b", 0.5, 0.5, 0]], "relaxed_in": "r²SCAN", "before_relaxation": {"source": "a calculated one from the Alexandria database", "space_group": "P-4m2", "cell": {"a": 4.747, "c": 11.71}, "sites": [["Ba", "2g", 0, 0.5, 0.253], ["Pd", "1a", 0, 0, 0], ["Pd", "2g", 0, 0.5, 0.6236], ["In", "1c", 0.5, 0.5, 0.5], ["In", "1d", 0, 0, 0.5], ["In", "2g", 0, 0.5, 0.8574], ["Sn", "1b", 0.5, 0.5, 0]]}}, "notes_on_the_results": {"notes": ["The formation energy is relative to bcc Ba, fcc Pd (ferromagnetic in r²SCAN, unlike the real metal; the moments lower that metal by about 10 meV per Pd atom), tetragonal In and grey Sn.", "No lower state came from starting with parallel spins."]}, "run_times": {"relaxation_and_ground_state": ["The learned potential PET-MAD, first guess at the structure, which DFT may not use (10 atoms): 8 s on 4 vCPUs (Intel Xeon).", "r²SCAN single point, 5 runs (10 atoms): from 13 s (128 k-points, light settings) to 27 s (384 k-points) on 4 vCPUs (AMD EPYC), summing to 1.8 min.", "r²SCAN relaxation (10 atoms, 144 k-points, 6 steps): 15 s on 16 vCPUs (AMD EPYC).", "r²SCAN single point with band energies (10 atoms, 192 k-points, bands at 101 k-points): 17 s on 16 vCPUs (AMD EPYC).", "r²SCAN single point with density of states (10 atoms, 72 k-points, 576-point k-mesh for the density of states): 31 s on 4 vCPUs (AMD EPYC).", "r²SCAN+SOC single point with density of states (10 atoms, 72 k-points, 576-point k-mesh for the density of states): 38 s on 16 vCPUs (AMD EPYC).", "Together these used 28 vCPU-minutes."]}}